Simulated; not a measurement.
{"formula": "Tl3ZrBr7", "space_group": "Cm", "property": "relaxed structure and formation energy", "method": {"name": "r²SCAN+rVV10", "program": "our DFT code"}, "notes": ["A learned potential took the relaxation's first steps, and DFT finished it. No distortion of lower symmetry was looked for, except any that an order of spins or orbitals brings, so the crystal may be unstable against one.", "The values with spin–orbit coupling rest on a further run, with no atom moved. All the others leave it out. In our tests on six compounds, our DFT code and VASP differed by 0.01 eV per atom on average in the coupling's effect on the formation energy.", "The hull is built from a list of measured and predicted phases of these elements, in the same method. Most of those were relaxed by a learned potential and then loosely by DFT, which in a few left the potential's cell as it was.", "In our tests the cohesive energies of 22 transition metals missed by 0.4 eV per atom on average, and a compound carries its elements' errors in proportion.", "Without spin–orbit coupling, which lowers free atoms of Tl, Pb, Bi and Po, the cohesive energy is too high.", "A label such as Tl1 counts that element's sites, in the structure's order.", "Our list of phases has no other structure of this formula, so none was compared.", "The gap of a halide in r²SCAN+rVV10 is typically 25 to 35% too narrow, by our tests."], "structure": {"cell": {"a": 11.428, "b": 9.468, "c": 8.56, "beta": 122.41}, "sites": [["Tl", "2a", 0, 0, 0], ["Tl", "4b", 0.0104, 0.3003, 0.5555], ["Zr", "2a", 0.5049, 0, 0.0504], ["Br", "2a", 0.3292, 0, 0.1576], ["Br", "2a", 0.6868, 0, 0.9502], ["Br", "2a", 0.9939, 0, 0.6327], ["Br", "4b", 0.1445, 0.2964, 0.287], ["Br", "4b", 0.3554, 0.1923, 0.7945]], "relaxed_in": "r²SCAN+rVV10", "before_relaxation": {"source": "a calculated one from the Alexandria database", "space_group": "Cm", "cell": {"a": 11.549, "b": 10.111, "c": 8.459, "beta": 118.5}, "sites": [["Tl", "2a", 0, 0, 0], ["Tl", "4b", 0.0071, 0.2868, 0.5448], ["Zr", "2a", 0.5, 0, 0.0364], ["Br", "2a", 0.3379, 0, 0.1767], ["Br", "2a", 0.6651, 0, 0.8962], ["Br", "2a", 0.9909, 0, 0.6349], ["Br", "4b", 0.1414, 0.3102, 0.2616], ["Br", "4b", 0.356, 0.1852, 0.799]]}}, "values": {"formation_energy_eV_per_atom": -1.223, "energy_above_hull_meV_per_atom": 65, "cohesive_energy_eV_per_atom": 3.35, "band_gap_eV": 2.45, "gap_is_direct": true, "least_direct_gap_eV": 2.45, "density_g_per_cm3": 5.37, "volume_Å3_per_atom": 35.54, "magnetic_order": "none", "formation_energy_with_spin_orbit_eV_per_atom": -1.176, "band_gap_with_spin_orbit_eV": 2.41, "least_direct_gap_with_spin_orbit_eV": 2.41, "dimensions_of_bonding": 3, "is_polar": true, "nearest_neighbours_Å": {"Zr–Br": 2.62, "Tl–Br": 2.95}, "neighbours": {"Tl1": "7 Br at 3.11 to 3.51 Å", "Tl2": "7 Br (1 at 2.95 and 6 at 3.35 to 3.65 Å) and 1 Tl at 3.78 Å", "Zr": "6 Br at 2.62 to 2.65 Å [ZrBr₆ octahedron, angles 87 to 94°]", "Br1, Br2 and Br5": "1 Zr at 2.62 to 2.65 Å and 3 Tl at 3.25 to 3.48 Å", "Br3": "3 Tl (2 at 2.95 and 1 at 3.11 Å)", "Br4": "1 Zr at 2.63 Å and 2 Tl at 3.38 and 3.51 Å"}, "lowest_mixture_of_other_formulas": [{"formula": "Tl2ZrBr6", "space_group": "P2_1/c", "share_of_atoms": 0.818, "formation_energy_eV_per_atom": -1.362, "structure_is_from": "Alexandria"}, {"formula": "TlBr", "space_group": "Pm-3m", "share_of_atoms": 0.182, "formation_energy_eV_per_atom": -0.954, "structure_is_from": "the Materials Project"}], "energy_above_that_mixture_meV_per_atom": 65}, "repeats": [{"of": "relaxation and ground state", "report": ["VASP relaxed Tl₃ZrBr₇ again in r²SCAN+rVV10, from our DFT code's structure but with its own starting spins, with VASP's own PAW files and energies of the elements. Our DFT code's values are in brackets.", "It has space group Cm, with a = 11.434 Å (11.428 Å), b = 9.487 Å (9.468 Å), c = 8.564 Å (8.560 Å), β = 122.35° (122.41°), and no atom shifted by more than 0.006 Å within the cell.", "Formation energy: −1.230 eV per atom (−1.223).", "Volume: 35.67 Å³ per atom (35.54).", "Gap: 2.47 eV (2.45)."], "run_times": {"this_calculation": ["The learned potential PET-OMat, finite-difference Hessian to precondition DFT's relaxation, 2 runs (11 atoms): 11 to 12 s each on 4 vCPUs (Intel Xeon)."]}}], "notes_on_the_results": {"notes": ["Through its 7 Br, each Tl shares edges with 6 Tl and 2 Zr, and corners with 2 Tl and 2 Zr. Through its 6 Br, Zr shares edges with 6 Tl, and corners with 6 Tl.", "The formation energy is relative to hcp Tl, ω-Zr (lower in r²SCAN+rVV10 than its usual form) and solid Br₂.", "No moments survive from a start with parallel spins.", "The band gap is direct, at Γ."], "on_the_method": {"known_error": "On compounds with a large volume per atom in our tests, it missed measured formation enthalpies by 0.06 eV per atom and volumes by 1.7% on average. Its competing phases and elements may have used any of our builds. Put on one zero, their energies agreed within 0.13 meV per atom in nine of ten, but about one magnetic run in fifty ended in another state."}}, "run_times": {"relaxation_and_ground_state": ["The learned potential PET-MAD, first guess at the structure, which DFT may not use (11 atoms): 14 s on 4 vCPUs (Intel Xeon).", "Our DFT code, r²SCAN+rVV10 single point, 2 runs (11 atoms): 15 s (18 k-points) and 31 s (24 k-points, spin-polarised) on 4 vCPUs (Intel Xeon).", "Our DFT code, r²SCAN+rVV10 relaxation, 2 runs (11 atoms): 11 s (100 k-points, 2 steps) and 13 s (24 k-points, 7 steps) on 16 vCPUs (Intel Xeon).", "Our DFT code, r²SCAN+rVV10 single point with band energies (11 atoms, 24 k-points, bands at 61 k-points): 13 s on 16 vCPUs (Intel Xeon).", "Our DFT code, r²SCAN+rVV10 single point with band energies (11 atoms, 24 k-points, bands at 5 k-points): 31 s on 4 vCPUs (Intel Xeon).", "Our DFT code, r²SCAN+rVV10+SOC single point with band energies (11 atoms, 18 k-points, bands at 9 k-points): 11 s on 16 vCPUs (Intel Xeon).", "Together these used 19 vCPU-minutes."]}}